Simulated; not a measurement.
{"formula": "MoN2F5", "space_group": "Immm", "property": "altermagnetism and spin splitting", "method": {"name": "r²SCAN+U+rVV10 (U = 2.7 eV on Mo)", "program": "dft", "known_error": "Its classing of a given order agreed with a second analysis for all 137 antiferromagnets in our tests, so it is as sure as the calculated order and structure."}, "notes": ["The remaining notes are on the crystal's structure and ground state.", "r²SCAN+U+rVV10 can choose the wrong magnetic order, or give one to a crystal that really has none.", "A U can give moments to a compound with one d electron that really has none, as it does the metal SrVO₃, and VO₂, whose ions really pair."], "caution": "The crystal's structure or ground state is in some doubt; see the notes after the results.", "values": {"is_altermagnet": false, "largest_spin_moment_within_a_sphere_μB": 0.5}, "structure": {"cell": {"a": 4.015, "b": 7.359, "c": 8.681}, "sites": [["Mo", "2a", 0, 0, 0], ["N", "4h", 0, 0.0743, 0.5], ["F", "2b", 0, 0.5, 0.5], ["F", "8l", 0, 0.1715, 0.1548]], "relaxed_in": "r²SCAN+U+rVV10 (U = 2.7 eV on Mo)", "starting_structure": "a calculated one from the Alexandria database"}, "ground_state": {"method": "r²SCAN+U+rVV10", "program": "dft", "energy_above_hull_meV_per_atom": 50, "magnetic_order": "antiferromagnetic"}, "notes_on_the_results": {"notes": ["In the calculated order, spins are opposed in all of the Mo–Mo pairs at 4.02 Å. The real crystal's pattern can be another.", "It isn't an altermagnet, since a translation takes one spin's atoms to the other's, which makes the two spins' bands the same at every k-point. None of the orders that were searched is one.", "The remaining notes are on the crystal's structure and ground state.", "The gap in r²SCAN+U+rVV10 may be too narrow, but a U on Mo or W can also open a gap in a crystal that is really a metal."]}}